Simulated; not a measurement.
{"stack_from_the_bottom_up": "WSi2(110) | 7 atomic planes of N-terminated rock-salt TaN(111) | WSi2(110)", "subject": "The electrical resistance and the adhesion of a thin crystalline layer between two conductors, as at the floor of a via in a chip's wiring.", "series": ["Conductors on both sides of 7 atomic planes of N-terminated rock-salt TaN(111) (what changes is the conductor, and with it the match of the lattices)", "Liners between two crystals of WSi2(110) (what changes is the liner, which is one sheet, a film of about 1 nm, or a few such films)"], "method": {"structure": "Plane-wave PAW r²SCAN in our DFT code, at 0 K, with a smooth cutoff centred on 510 eV and no spin–orbit coupling. The slab has 139 atoms and 55 Å², with vacuum beyond it and a dipole correction. Its crystals share one plane lattice, at which each bulk was relaxed along the normal. Each lead's outer planes keep that bulk's spacing, and the upper ones move as one block. The rest was relaxed with 16 k-points in the plane and 0.2 eV of Gaussian smearing, without spin.", "search": "The search had three stages. In the first, the learned potentials PET-MAD-XS and PET-MAD tried 1,035 relaxations and short anneals. Those varied each crystal's translation and twin, and the number of each lead's atoms at its face (by whole formula units), which come from or go to its bulk. They kept only unmixed forms whose crystals stayed near their sites beneath their outermost atoms, of which r²SCAN relaxed 7. But this face of TaN can rebuild, so in the second stage it relaxed 11 starts that were made by a fixed rule. Under a perfect face of the conductor, one Ta atom of the outer plane, or about a third, two thirds or all of them, were lifted 1.9 Å, through the N plane. In another start that N plane was slipped sideways. Each was done at both of the film's faces. One more Ta was lifted in the first stage's lowest form, and in the second's for as long as that gained. A face that then had several out was tried with one fewer and with none. A slip that ended low was tried with the first stage's other counts of atoms too. On the relaxations' k-points the second stage's lowest ended 0.34 J/m² (19% of the least work that is given) under the first's. A third stage followed. It copied each interface of the lowest form so far to the film's other face. r²SCAN relaxed 4 new forms, among them the lowest with one more Ta lifted, and the lowest of all is given. No relaxed form had whole crystals, to compare. Each of the fixed starts had one translation and twin, so a lower form may well exist, and no barrier to rebuilding was calculated. The quoted tests of the search, the relaxed depth and the occupations don't cover a rebuilt form such as this one. The faces' cuts, their orientation and the repeat were chosen, and no deeper mixing or reaction was tried.", "resistance": "Landauer transmission at zero bias between two semi-infinite perfect crystals, from plane-wave PAW DFT in our DFT code, in r²SCAN, PBEsol, LAK (the meta-GGA of Lebeda, Aschebrock and Kümmel) and PBEsol+SOC (with spin–orbit coupling), all on one structure. The junction's potential comes from a slab of 229 atoms, with about 15 Å or more of each crystal, k-points that span 38 Å or more, a Gaussian smearing of 0.1 eV and no search for lower electronic states. Each crystal's potential comes from a bulk run of its own. The plane waves fade out smoothly around 510 eV in r²SCAN, 480 eV in PBEsol, 570 eV in LAK and 480 eV in PBEsol+SOC. The conductance per area, G, is averaged over the electrons' energies at 300 K, with the atoms at rest, and is summed over 1,409 inequivalent k-points in r²SCAN, which the program refined. With G₁ and G₂ the perfect crystals' ballistic conductances, the specific resistance is 1/G − (1/G₁ + 1/G₂)/2, a formula that takes the arriving electrons' directions to be randomised. 1 fΩ m² is 10⁻¹⁵ Ω m².", "adhesion": "The work of adhesion parts two materials. A bare lead is left with a perfect, pure face, for which any atoms come from or go to its bulk, and a film stays on its other side. The film's lower face was relaxed bare both from its form in the stack and with its outer three planes put back on their sites. The first ended 0.64 J/m² (37% of that work) higher, and the second is used. The film's upper face was relaxed bare both from its form in the stack and with its outer three planes put back on their sites. The first ended 0.56 J/m² (32% of that work) higher, and the second is used. Each half keeps the stack's plane lattice, and was shaken and relaxed by r²SCAN, with no search for reconstructions. The energies are single points with 28 k-points and 0.15 eV of smearing, extrapolated to none, each with a search for lower electronic states, which tries other magnetic orders in r²SCAN only. PBEsol and RPBE use r²SCAN's structures, scaled evenly to their own mean volume of the two leads."}, "checks_and_errors": {"resistance": "This method missed its lab check. On sharp joins of 27 pairs of elemental metals, the main method differed from the resistances measured in cold, mostly sputtered multilayers by a factor of 1.8 on average, with 16 too high, and several off by over threefold. A magnet counted by a quarter of the sum of its two spins' resistances. Without the 4 pairs that mix most in those samples the mean factor was 1.6. Where two pairs' measurements differ by over 75%, it ordered them rightly 83% of the time. Through a layer of h-BN it was many orders of magnitude under the one measurement, whose transferred sheet may not have been in clean contact. We found no usable measurement for a conducting liner, a residue or a compound's join. As a second code, SIESTA with TBtrans repeated 88 of our smaller junctions in PBEsol, on the same structures and by the same formula. Of those, 53 had a liner or residue, and 81 were drawn at random. It gave no result on 2 more. It hadn't finished 2 more. Our DFT code's whole resistance differed from SIESTA's by a median 1.9%, and by at most 17%.", "adhesion": "Works of adhesion missed our lab check, on 12 similar pairs, nearly all with Cu. Clean cells at 0 K differed from the measurements, most of which were made hot, by 99% of their size on average (10 too high).", "our_tests_of_these_stacks": "In 12 stacks, longer leads with refined k-points moved the resistance by under 4%, but by 9% through graphene. In eight, denser k-points moved the work by under 1%. Relaxing 4 Å more of each lead moved the work by up to 3%, and the resistance by up to 4% in six joins and by 5, 9 and 21% through three crystalline films. In 11 such stacks drawn at random, a search of twice the effort from another seed found a form over 0.01 J/m² lower once, by 0.08 J/m². The match matters more: Mo(001) | TiN(001) | Mo(001) had about three times the resistance and twice the adhesion with Mo[100] along TiN[110], atom for atom, as with their cube axes aligned, at 8:9 cells. ", "limits": "The film has no vacancies or grain boundaries, and its atoms are at rest, so it lacks a real film's own resistivity, and its resistance needn't rise with its thickness. A real liner is often amorphous, off its formula or oxidised. A small repeat has no widely spaced misfit dislocations, and fixes the crystals' orientation and strain. Against most of our conductors the main method rebuilds this face of TaN, which can raise the resistance severalfold or more, while PBEsol often prefers it whole. A real interface needn't reach its lowest form, so the values are only a rough guide to one."}, "layers_in_r²SCAN": {"lower WSi2": {"crystal": "C11b", "surface_cells": 3, "principal_strains_in_the_plane_percent": [1.8, 1.5], "strain_along_the_normal_percent": -0.5}, "TaN": {"crystal": "rock salt", "surface_cells": 7, "principal_strains_in_the_plane_percent": [-2.9, -3.4], "height_from_its_lowest_atom_to_its_highest_A": 8.24, "least_angle_between_its_closest_rows_of_metal_or_Si_atoms_and_those_of_the_crystal_below_deg": 19}, "upper WSi2": {"crystal": "C11b", "surface_cells": 3, "principal_strains_in_the_plane_percent": [1.8, 1.5], "strain_along_the_normal_percent": -0.5, "least_angle_between_its_closest_rows_of_metal_or_Si_atoms_and_those_of_the_crystal_below_deg": 19}, "atoms_added_to_the_lower_and_the_upper_lead's_perfect_face": [0, 0]}, "resistance": {"by_method": {"r²SCAN": {"specific_resistance_fOhm_m2": 46.8, "conductance_per_fOhm_m2": 0.0184, "perfect_crystal's_ballistic_conductance_per_fOhm_m2": 0.133, "percent_of_channels_reflected": 86.2, "program's_estimate_of_the_k_sum's_error_in_the_conductance_percent": 1.0}, "PBEsol": {"specific_resistance_fOhm_m2": 40.1, "conductance_per_fOhm_m2": 0.02122, "perfect_crystal's_ballistic_conductance_per_fOhm_m2": 0.142, "percent_of_channels_reflected": 85.0, "program's_estimate_of_the_k_sum's_error_in_the_conductance_percent": 1.0}, "LAK": {"specific_resistance_fOhm_m2": 48.0, "conductance_per_fOhm_m2": 0.01797, "perfect_crystal's_ballistic_conductance_per_fOhm_m2": 0.131, "percent_of_channels_reflected": 86.3, "change_in_the_resistance_on_every_other_k_point_percent": -1.7}, "PBEsol+SOC": {"specific_resistance_fOhm_m2": 44.1, "conductance_per_fOhm_m2": 0.01944, "perfect_crystal's_ballistic_conductance_per_fOhm_m2": 0.136, "percent_of_channels_reflected": 85.7, "program's_estimate_of_the_k_sum's_error_in_the_conductance_percent": 1.0}}, "range_across_methods_as_percent_of_their_mean": 17.7, "what_it_adds_to_a_via_of_10_by_10_nm_in_r²SCAN_ohm": 468}, "adhesion": {"lower WSi2 | TaN": {"work_of_adhesion_J_m2": {"r²SCAN": 1.74, "PBEsol": 2.21, "RPBE": 1.05}, "work_functions_of_the_parted_faces_in_r²SCAN_eV": {"lower half": 4.26, "upper half": 5.62}}, "TaN | upper WSi2": {"work_of_adhesion_J_m2": {"r²SCAN": 1.76, "PBEsol": 2.23, "RPBE": 1.07}, "work_functions_of_the_parted_faces_in_r²SCAN_eV": {"lower half": 5.55, "upper half": 4.26}}}, "with_copper_for_comparison": {"Cu(111) | 7 atomic planes of N-terminated rock-salt TaN(111) | Cu(111)": {"specific_resistance_fOhm_m2": {"r²SCAN": 22.6, "PBEsol": 15.2, "LAK": 30.4}, "least_work_of_adhesion_J_m2": {"r²SCAN": 1.38, "PBEsol": 1.23, "RPBE": 0.7}, "notes": ["Its TaN's face is rebuilt, and its lowest whole form has 5.77 fΩ m² in r²SCAN.", "In r²SCAN a form that is only 0.026 J/m² higher has 0.23 times this resistance, so the value hangs on which of them forms.", "In r²SCAN its transmission changes by a factor of 1.6 within 0.1 eV of the Fermi level, so its resistance may be sensitive to the smearing and the functional."]}}, "bonds_and_charges_in_r²SCAN": {"lower WSi2 | TaN": {"spacing_of_the_two_first_layers_A": 1.68, "their_ranges_of_heights_A": [0.33, 0.26], "pairs_of_the_two_materials": {"Si-N": {"shortest_A": 1.84, "within_2.18_A": {"per_nm2": 10.9, "mean_A": 1.86}}, "Si-Ta": {"shortest_A": 3.14}, "W-N": {"shortest_A": 2.1, "within_2.59_A": {"per_nm2": 12.7, "mean_A": 2.3}}, "W-Ta": {"shortest_A": 2.91, "within_3.48_A": {"per_nm2": 7.3, "mean_A": 3.24}}}, "atoms_at_the_interface": {"lower WSi2": {"Si": {"atoms": 6, "mean_bader_charge_e": 0.65}, "W": {"atoms": 3, "mean_bader_charge_e": 0.57}}, "TaN": {"N": {"atoms": 7, "mean_bader_charge_e": -1.79}}}}, "TaN | upper WSi2": {"spacing_of_the_two_first_layers_A": 1.68, "their_ranges_of_heights_A": [0.28, 0.33], "pairs_of_the_two_materials": {"N-Si": {"shortest_A": 1.84, "within_2.18_A": {"per_nm2": 10.9, "mean_A": 1.86}}, "N-W": {"shortest_A": 2.11, "within_2.59_A": {"per_nm2": 12.7, "mean_A": 2.31}}, "Ta-Si": {"shortest_A": 3.14}, "Ta-W": {"shortest_A": 2.9, "within_3.48_A": {"per_nm2": 7.3, "mean_A": 3.24}}}, "atoms_at_the_interface": {"TaN": {"N": {"atoms": 7, "mean_bader_charge_e": -1.79}}, "upper WSi2": {"Si": {"atoms": 6, "mean_bader_charge_e": 0.65}, "W": {"atoms": 3, "mean_bader_charge_e": 0.56}}}}, "the leads' deeper relaxed planes": {"lower WSi2": {"Si": {"atoms": 12, "mean_bader_charge_e": -0.07}, "W": {"atoms": 6, "mean_bader_charge_e": 0.16}}, "upper WSi2": {"Si": {"atoms": 12, "mean_bader_charge_e": -0.07}, "W": {"atoms": 6, "mean_bader_charge_e": 0.16}}}, "net_bader_charge_e_per_nm2": {"lower WSi2": 10.3, "TaN": -20.5, "upper WSi2": 10.3}}, "notes": ["The given form has no atoms added or taken. ", "At the TaN's face with the lower WSi2, the outer N atoms have slipped sideways, to lie nearly over the next N plane's, as in WC-type TaN.", "At the TaN's face with the upper WSi2, the outer N atoms have slipped sideways, to lie nearly over the next N plane's, as in WC-type TaN.", "Its work is counted to the lower of two forms of the bare TaN, rebuilt or as cut, and so needn't be that of a quick cleavage. No cut within the TaN was tried, and one may be weaker.", "In r²SCAN, PBEsol, LAK and PBEsol+SOC: a crystal has few channels. "], "structure": {"about": "The relaxed slab. Its first 18 atoms and its next 18 are perfect crystal, which the lower and the upper lead continue.", "cell_A": [[7.9443, 0.0, 0.0], [-3.9721, 6.9163, 0.0], [0.0, 0.0, 43.0]], "atoms_A": [["Si", 2.665, 4.611, 8.759], ["Si", -1.307, 2.305, 8.759], ["Si", 2.665, 0.0, 8.759], ["Si", 5.279, 0.0, 8.759], ["Si", 5.279, 4.611, 8.759], ["Si", 1.307, 2.305, 8.759], ["W", 0.0, 4.611, 8.759], ["W", 3.972, 2.305, 8.759], ["W", 0.0, 0.0, 8.759], ["Si", 2.665, 2.305, 6.5], ["Si", 6.637, 0.0, 6.5], ["Si", -1.307, 4.611, 6.5], ["Si", 1.307, 4.611, 6.5], ["Si", 5.279, 2.305, 6.5], ["Si", 1.307, 0.0, 6.5], ["W", 0.0, 2.305, 6.5], ["W", 3.972, 0.0, 6.5], ["W", 3.972, 4.611, 6.5], ["W", 3.615, 5.283, 33.754], ["W", 3.615, 0.672, 33.754], ["W", -0.357, 2.977, 33.754], ["Si", 2.308, 2.977, 33.754], ["Si", -1.664, 5.283, 33.754], ["Si", 6.28, 0.672, 33.754], ["Si", 0.95, 5.283, 33.754], ["Si", 0.95, 0.672, 33.754], ["Si", 4.922, 2.977, 33.754], ["W", 3.615, 2.977, 36.012], ["W", -0.357, 5.283, 36.012], ["W", -0.357, 0.672, 36.012], ["Si", 2.308, 0.672, 36.012], ["Si", -1.664, 2.977, 36.012], ["Si", 2.308, 5.283, 36.012], ["Si", 0.95, 2.977, 36.012], ["Si", -3.022, 5.283, 36.012], ["Si", 4.922, 0.672, 36.012], ["Si", 6.539, 0.104, 15.563], ["Si", -2.741, 6.907, 15.517], ["Si", 1.416, 4.522, 15.578], ["Si", 5.383, 2.423, 15.52], ["W", 3.949, 4.668, 15.631], ["W", 0.031, 6.873, 15.633], ["Si", -1.331, 2.311, 13.206], ["Si", 2.665, -0.005, 13.264], ["Si", 2.675, 4.616, 13.328], ["Si", 5.28, 4.615, 13.287], ["Si", 1.331, 2.306, 13.209], ["Si", 5.275, -0.004, 13.315], ["W", 3.969, 2.3, 13.324], ["W", 3.978, 6.887, 13.245], ["W", -0.002, 4.645, 13.249], ["Si", 6.633, -0.004, 11.014], ["Si", -1.305, 4.613, 11.019], ["Si", 2.672, 2.308, 11.007], ["Si", 5.271, 2.303, 11.008], ["Si", 1.304, -0.004, 11.015], ["Si", 1.314, 4.615, 11.017], ["W", 3.974, 0.015, 11.015], ["W", 3.971, 4.594, 11.02], ["W", 0.0, 2.306, 11.006], ["N", 0.004, 2.326, 17.399], ["N", 2.88, 1.375, 17.176], ["N", 5.686, 0.279, 17.214], ["N", -3.309, 6.252, 17.164], ["N", -0.596, 5.263, 17.199], ["N", 2.257, 4.383, 17.233], ["N", 4.998, 3.219, 17.134], ["Ta", -2.281, 4.945, 18.485], ["Ta", 0.562, 3.965, 18.572], ["Ta", 3.393, 2.974, 18.511], ["Ta", 6.225, 1.97, 18.508], ["Ta", 1.155, 1.025, 18.52], ["Ta", 3.968, -0.004, 18.539], ["Ta", 2.842, 5.923, 18.516], ["N", 5.092, 3.285, 19.792], ["N", 0.047, 2.329, 19.947], ["N", 2.921, 1.325, 19.955], ["N", 5.685, 0.32, 19.824], ["N", -3.363, 6.276, 19.793], ["N", -0.489, 5.29, 19.989], ["N", 2.327, 4.283, 19.955], ["Ta", 4.213, 4.671, 21.234], ["Ta", -1.233, 3.608, 21.28], ["Ta", 1.726, 2.572, 21.255], ["Ta", 4.844, 1.696, 21.239], ["Ta", 7.402, 0.628, 21.279], ["Ta", -1.77, 6.528, 21.226], ["Ta", 1.404, 5.687, 21.286], ["N", 3.511, 2.957, 22.491], ["N", 6.462, 2.002, 22.722], ["N", 1.294, 0.971, 22.638], ["N", 4.117, 0.004, 22.532], ["N", 2.999, 5.911, 22.695], ["N", -2.063, 4.974, 22.703], ["N", 0.692, 3.968, 22.55], ["Ta", 2.455, 4.257, 23.974], ["Ta", 5.337, 3.319, 24.0], ["Ta", 0.22, 2.312, 24.011], ["Ta", 3.057, 1.324, 23.941], ["Ta", 5.891, 0.334, 24.021], ["Ta", -3.203, 6.271, 24.011], ["Ta", -0.35, 5.29, 23.98], ["N", 3.608, 2.965, 25.1], ["N", 6.554, 2.071, 25.379], ["N", 1.356, 0.897, 25.294], ["N", 4.213, 0.027, 25.315], ["N", 2.949, 5.943, 25.342], ["N", -2.069, 5.004, 25.305], ["N", 0.737, 3.912, 25.339], ["Si", -1.209, 4.617, 15.533], ["Si", 2.536, 2.167, 15.534], ["W", -0.004, 2.304, 15.301], ["Si", -2.926, 5.177, 26.954], ["Si", 2.386, 5.291, 26.99], ["Si", 2.201, 0.762, 26.941], ["Si", 6.175, 2.859, 26.994], ["W", -0.334, 0.613, 26.882], ["W", -0.389, 5.325, 26.883], ["Si", 4.945, 2.971, 29.306], ["Si", 0.951, 5.288, 29.248], ["Si", 0.939, 0.667, 29.185], ["Si", 6.279, 0.667, 29.226], ["Si", 2.286, 2.978, 29.303], ["Si", -1.66, 5.286, 29.199], ["W", -0.354, 2.983, 29.188], ["W", 3.609, 5.312, 29.27], ["W", 3.617, 0.638, 29.265], ["Si", -3.018, 5.286, 31.499], ["Si", 4.92, 0.67, 31.494], ["Si", 0.942, 2.974, 31.505], ["Si", -1.656, 2.98, 31.505], ["Si", 2.311, 5.286, 31.498], ["Si", 2.301, 0.668, 31.496], ["W", -0.359, 5.267, 31.498], ["W", -0.357, 0.689, 31.493], ["W", 3.615, 2.977, 31.507], ["Si", 4.825, 0.666, 26.979], ["Si", 1.082, 3.12, 26.98], ["W", 3.618, 2.979, 27.21]]}, "run_times": ["r²SCAN relaxation of a bulk crystal, in our DFT code (3 atoms): 10 s on 16 vCPUs (AMD EPYC).", "r²SCAN relaxation of a bulk crystal, in our DFT code (2 atoms): 6 s on 8 vCPUs (AMD EPYC).", "r²SCAN relaxation of the bulk crystals on their common plane lattice, in our DFT code (3 atoms): 310 s on 16 vCPUs (Intel Xeon).", "search for the stack's forms with the learned potentials PET-MAD-XS and PET-MAD, 4 runs (139 atoms): 937 to 2,191 s each on 16 vCPUs (AMD EPYC).", "r²SCAN relaxation of the stack, in our DFT code, 7 runs (136 to 139 atoms): 747 to 3,906 s each on 16 vCPUs (AMD EPYC, Intel Xeon, Intel Xeon 6975P-C).", "r²SCAN single point of a strained bulk crystal, in our DFT code (3 atoms): 164 s on 16 vCPUs (Intel Xeon).", "r²SCAN relaxation of the stack, in our DFT code, which ended unfinished, 5 runs (136 to 139 atoms): 147 to 193 s each on one H100.", "r²SCAN relaxation of the stack, in our DFT code, 15 runs (133 to 139 atoms): 27 to 116 s each on one H100.", "r²SCAN single point, in our DFT code, 2 runs (136 to 139 atoms): 77 to 78 s each on one H100.", "r²SCAN relaxation of one of the parted halves, in our DFT code, 6 runs (45 to 94 atoms): 10 to 51 s each on one H100.", "r²SCAN single point, in our DFT code, 4 runs (45 to 94 atoms): 260 to 2,747 s each on 16 vCPUs (AMD EPYC, AMD EPYC 9755, Intel Xeon).", "PBEsol relaxation of a bulk crystal, in our DFT code (3 atoms): 25 s on 16 vCPUs (AMD EPYC).", "PBEsol single point, in our DFT code, 4 runs (45 to 94 atoms): 213 to 1,002 s each on 16 vCPUs (AMD EPYC, Intel Xeon).", "RPBE relaxation of a bulk crystal, in our DFT code (3 atoms): 16 s on 16 vCPUs (AMD EPYC).", "RPBE single point, in our DFT code, 4 runs (45 to 94 atoms): 239 to 1,281 s each on 16 vCPUs (Intel Xeon).", "PBEsol single point, in our DFT code, 2 runs (136 to 139 atoms): 38 to 40 s each on one H100.", "RPBE single point, in our DFT code, 2 runs (136 to 139 atoms): 38 to 45 s each on one H100.", "r²SCAN transmission in our DFT code, 4 runs (226 to 229 atoms): 90 to 553 s each on one H100.", "PBEsol transmission in our DFT code, 4 runs (226 to 229 atoms): 82 to 526 s each on one H100.", "LAK transmission in our DFT code, 2 runs (226 to 229 atoms): 103 to 105 s each on one H100.", "PBEsol+SOC transmission in our DFT code, 2 runs (229 atoms): 455 to 2,983 s each on one H100.", "PBEsol single point of a strained bulk crystal, in our DFT code (3 atoms): 78 s on 16 vCPUs (Intel Xeon).", "RPBE single point of a strained bulk crystal, in our DFT code (3 atoms): 39 s on 16 vCPUs (AMD EPYC)."]}